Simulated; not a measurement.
{"formula": "Sc12Cu6Ga", "space_group": "Im-3", "property": "orbital make-up of the electronic states", "method": {"name": "r²SCAN, with Löwdin's projections of the states", "program": "our DFT code", "known_error": "In our tests on 61 crystals, our DFT code and VASP agreed within 0.05 eV on a centre and 1 point on a share nine times in ten, but another choice of orbitals often changes a share by 10 to 60% of itself, and typically moves a centre by 0.1 eV, or by 0.3 for an early metal's d and 0.7 for a metal's p."}, "notes": ["Our DFT code projects the states on free atoms' orbitals, made orthogonal by Löwdin's method, and our own script averages over energy, so counts and shares are approximate.", "A shell's centre is the mean energy of the middle 80% of its filled states, over all its element's atoms, and its marks are the means around their 10% and 90% points. Its count includes its share of the bonds, so a formally empty shell has one too.", "Energies are from the Fermi level, and states are counted down to −12 eV, or −17 for Sc 3d, Ga 4s and Ga 4p. A shell may have gaps between its marks, so its centre is a mean and needn't be a level. Weight in a distant band can pull a mark far out, and the centre too.", "Densities of states are of both spins, and are converged to about 5%, except beside narrow peaks and in dips. Those at the Fermi level are averaged over about 0.1 eV, so beside a steep edge they take in its tail.", "The rest of the states lies in shells that aren't named, such as most elements' outer s, or in no orbital, as between the atoms. Most metals' empty p shells aren't projected on, so their neighbours' counts and shares take in part of that weight.", "The d shell of Sc is wide enough to take in part of the neighbours' states, so its weight in the filled states and at the Fermi level can be too high."], "values": {"filled_shells": {"Sc 3d": {"electrons_per_atom": 1.9, "centre_eV": -1.53, "lower_mark_eV": -4.1, "upper_mark_eV": -0.4}, "Cu 3d": {"electrons_per_atom": 9.7, "centre_eV": -3.84, "lower_mark_eV": -4.4, "upper_mark_eV": -3.2}, "Ga 4s": {"electrons_per_atom": 1.3, "centre_eV": -6.56, "lower_mark_eV": -7.2, "upper_mark_eV": -4.1}, "Ga 4p": {"electrons_per_atom": 3.1, "centre_eV": -2.04, "lower_mark_eV": -3.8, "upper_mark_eV": -0.9}}, "states_at_the_fermi_level_per_eV_per_atom": null, "mean_states_per_eV_per_atom_in_ranges_from_the_fermi_level": {"−1.5 to 0 eV": 0.75, "−0.3 to 0 eV": 0.2, "0 to 0.3 eV": 1.04, "0 to 1.5 eV": 1.34}, "shares_at_the_fermi_level_percent": {"Sc 3d": 73, "Cu 3d": 5, "Ga 4p": 1, "the rest": 20}, "states_at_the_fermi_level_per_eV_per_atom_of_its_element": null}, "structure": {"cell": {"a": 9.083}, "sites": [["Sc", "24g", 0, 0.1885, 0.2908], ["Cu", "12e", 0.1304, 0, 0.5], ["Ga", "2a", 0, 0, 0]], "relaxed_in": "r²SCAN", "starting_structure": "a calculated one from the Alexandria database"}, "ground_state": {"method": "r²SCAN", "program": "our DFT code", "energy_above_hull_meV_per_atom": 45, "magnetic_order": "none"}, "notes_on_the_results": {"notes": ["No value is given for the states at the Fermi level, since the states vary too steeply with energy there for an average to describe them.", "Within 1.5 eV of the Fermi level the density of states, per eV and atom and averaged over about 0.1 eV, is highest (1.85) at +0.35 eV. Within 1.5 eV of the Fermi level it is lowest (0.17) at −0.20 eV."]}, "run_times": {"this_property": ["Our DFT code, r²SCAN single point with density of states (19 atoms, 6×6×6 k-mesh, 10×10×10 k-mesh for the density of states): 51 s on 16 vCPUs (Intel Xeon)."]}}